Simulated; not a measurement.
{"formula": "C5H7Br2ClN2O", "space_group": "P2_1/c", "property": "band gap", "method": {"name": "HSE06, without phonons or spin–orbit coupling, but for the values that name the coupling", "program": "dft", "known_error": ""}, "notes": ["HSE06's band edges were sought on its k-mesh, at points where the ground state's bands lie at or near their edges, and where its own levels pointed to a narrower gap. So a place that symmetry doesn't fix is usually taken from those bands, and is only rough.", "Coordinates of k are in the reciprocal axes of the conventional cell."], "structure": {"cell": {"a": 6.55, "b": 16.894, "c": 8.171, "beta": 94.68}, "sites": [["C", "4e", 0.0205, 0.0219, 0.2333], ["C", "4e", 0.0593, 0.1642, 0.2625], ["C", "4e", 0.1241, 0.0902, 0.2035], ["C", "4e", 0.1512, 0.5254, 0.1749], ["C", "4e", 0.2139, 0.5966, 0.1179], ["H", "4e", 0.0724, 0.5343, 0.6872], ["H", "4e", 0.0867, 0.2172, 0.7857], ["H", "4e", 0.1595, 0.7171, 0.1117], ["H", "4e", 0.2779, 0.2391, 0.1781], ["H", "4e", 0.3447, 0.6054, 0.0473], ["H", "4e", 0.4208, 0.7396, 0.4619], ["H", "4e", 0.4005, 0.7021, 0.8139], ["O", "4e", 0.4914, 0.7175, 0.9098], ["N", "4e", 0.1081, 0.6626, 0.1504], ["N", "4e", 0.148, 0.2334, 0.2388], ["Br", "4e", 0.2944, 0.0676, 0.6294], ["Br", "4e", 0.3543, 0.0885, 0.0813], ["Cl", "4e", 0.2216, 0.6623, 0.5986]], "relaxed_in": "r²SCAN+rVV10", "starting_structure": "a measured one from the Crystallography Open Database"}, "values": {"band_gap_eV": 3.36, "gap_type": "direct", "valence_top_at": "near k = (0.01, 0.08, −0.43)", "conduction_bottom_at": "near k = (0.01, 0.08, −0.43)", "least_direct_gap_eV": 3.36, "band_gap_with_spin_orbit_eV": 3.36}, "ground_state": {"method": "r²SCAN+rVV10", "program": "dft", "energy_above_hull_meV_per_atom": 204, "band_gap_eV": 2.6, "magnetic_order": "none"}, "notes_on_the_results": {"notes": ["Spin–orbit coupling doesn't change the gap in r²SCAN on this structure, and so is taken not to change HSE06's.", "The remaining notes are on the crystal's structure and ground state.", "Its volume ends 5% smaller than in the measured structure from which it began. The calculation leaves out thermal and zero-point expansion."]}, "run_times": {"this_property": ["HSE06 single point with band energies (72 atoms, 8 k-points, bands at 6 k-points): 88 s on 32 vCPUs (Intel Xeon).", "r²SCAN single point, 2 runs (72 atoms): 13 s (12 k-points) and 21 s (48 k-points) on 16 vCPUs (Intel Xeon).", "r²SCAN single point with band energies, 3 runs (72 atoms, 12 k-points): from 26 s (bands at 20 k-points) to 55 s (bands at 48 k-points) on 16 vCPUs (Intel Xeon), summing to 1.8 min.", "r²SCAN+SOC single point with band energies (72 atoms, 12 k-points, with a search for the band edges over many further k-points): 36 s on 16 vCPUs (Intel Xeon).", "Together these used 95 vCPU-minutes.", "Of these, the runs added for a study of the band edges with spin–orbit coupling (methods run: r²SCAN, r²SCAN+SOC) used 48 vCPU-minutes.", "A calculation may also rest on runs that weren't added for it."]}}